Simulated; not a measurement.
{"formula": "Zr2Co3Ge", "space_group": "P6_3/mmc", "property": "altermagnetism and spin splitting", "method": {"name": "r²SCAN", "program": "dft", "known_error": "Its classing of a given order agreed with a second analysis for all 137 antiferromagnets in our tests, so it is as sure as the calculated order and structure."}, "notes": ["The remaining notes are on the crystal's structure and ground state.", "r²SCAN puts the magnetic metals Cr, Fe and Co too low in energy beside many of their compounds, so one that has been made can seem unstable, most of all where that element is among its competing phases."], "caution": "The crystal's structure or ground state is in some doubt; see the notes after the results.", "structure": {"cell": {"a": 5.037, "c": 7.701}, "sites": [["Zr", "4f", "1/3", "2/3", 0.0624], ["Co", "6h", 0.8288, 0.6576, 0.25], ["Ge", "2a", 0, 0, 0]], "relaxed_in": "r²SCAN", "starting_structure": "a calculated one from the Open Quantum Materials Database"}, "values": {"is_altermagnet": false, "largest_spin_moment_within_a_sphere_μB": 0.79}, "ground_state": {"method": "r²SCAN", "program": "dft", "energy_above_hull_meV_per_atom": 95, "magnetic_order": "antiferromagnetic", "kind_of_order_is_decided_in_this_method": false}, "notes_on_the_results": {"notes": ["In the calculated order, spins are opposed in 2/3 of the Co–Co pairs at 2.45 Å and in none at 2.59 Å. The real crystal's pattern can be another.", "It isn't an altermagnet, since a translation takes one spin's atoms to the other's, which makes the two spins' bands the same at every k-point. None of the orders that were searched is one.", "The remaining notes are on the crystal's structure and ground state.", "The magnetic order is undecided, since the lowest states are too close to rank with confidence. DFT often gives a metal weak moments that the real one lacks, so this one's may not be real."]}}